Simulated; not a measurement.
{"material": "NiSi₂ on Ga₂AsP(110)", "family": "semiconductors under one contact", "design": {"semiconductor": "Ga2AsP", "face": "(110)", "contact": "NiSi2"}, "name": "NiSi₂ on Ga₂AsP(110)", "semiconductor": "Ga2AsP", "semiconductor_face": "(110)", "contact": "NiSi2", "contact_structure": "fluorite type", "contact_space_group": "Fm-3m", "spin": "none, so any magnetic order is left out", "terminating_element": null, "segregated_element": null, "method": "Periodic cells of alternating semiconductor and contact, each with two interfaces and its own orientation of the contact, which takes the strain. The learned potential PET-MAD chose each cell's endings and arrangement. Our DFT code then relaxed all but the semiconductor's middle in r²SCAN (PAW, 480 eV). A barrier joins r²SCAN's Fermi level to the bulk's HSE06 band edges through the electrostatic potential in that middle, with spin–orbit coupling in the valence edge. It and the interface energy are means of the cell's two interfaces. The interface energy is against the bulk semiconductor and the strained contact, whose strain energy is the learned potential's, at the chemical potentials given, which are in the middle of any range that is left free, and against the pure element for any added atoms. That with no reservoir has each cell at the potentials that favour it least, of those that the two crystals allow with the difference between the two mixed elements held as given. A relaxation has settled once its forces are under 0.12 eV/Å and the next step promises under 0.03 eV, or once they are under 0.35 eV/Å and two steps have gained under 0.03 eV.", "check_against_measurements": {"summary": "The calculated electron barriers were compared with 84 published values, for cleanly laid metals and a few silicides on 16 semiconductors, and their difference between two semiconductors under one contact was 0.42 eV off (root mean square), or 0.38 eV without two partly finished cases. Diamond, SiC, GaN and ZnO were then set aside, as their barriers had been 0.6 to 1.2 eV off in separate checks of changing the contact, and on the other eleven it was 0.30 eV off, against 0.58 eV for predicting none, with barriers that were 0.16 eV too low on average, and nearly 0.4 eV on ZnS, ZnTe and CdTe. The difference between two contacts on one III–V crystal was worse than predicting none, and so was that between two nitrides or other such compounds on Si or Ge. On Ge, counting a later comparison, six of the seven contacts that were calculated under 0.35 eV measure 0.49 to 0.60. The ordered alloys, InAs, GaSb, AlSb, AlP, BP, BAs, BeTe, CdSe, the polar faces of CdS, compound contacts on any of these but Si and Ge, hole barriers, interface energies and the effect of changing the face are unchecked.", "properties": {"electron barrier": {"bar": "missed, with an error in a change of 0.42 eV, against a bar of 0.40 and 1.50 for predicting no change, once two partly finished cases are counted", "least_change_taken_as_resolved": "0.45 eV"}}, "failed": {"a barrier's change between two contacts on one III–V crystal": "an error in a change of 0.22 eV, against a bar of 0.40 and 0.17 for predicting no change", "a barrier's change between two nitrides or other such compounds on Si or Ge": "an error in a change of 0.36 eV, against a bar of 0.40 and 0.26 for predicting no change"}}, "notes": ["arsenic's chemical potential is against its layers as r²SCAN relaxed them, which lie much further apart than in grey arsenic", "every interface is clean and at 0 K; the search lets the outer 3 to 4 Å of each crystal mix, which for a reactive metal can take up most or all of the contact, as that may be only 11 Å thick", "the search is short and can miss the lowest arrangement, and the barriers have no image lowering or band bending", "the k-mesh is shifted to leave out the zone's centre, so states at a band's very edge aren't sampled; a negative barrier means that the Fermi level lies in the band, and its size is rough", "VASP supplied the band edges' small steps from the k-mesh to the true extrema, and the spin–orbit shift", "the two mixed elements' chemical potentials differ as the energies of formation of GaAs and GaP do, or as nearly as the contact allows", "Ga₂AsP is an ordered crystal, which stands for the alloy with equal parts"], "electron_barrier_eV": 1.08, "hole_barrier_eV": 0.73, "hse06_band_gap_eV": 1.81, "interface_energy_J_per_m2": 0.97, "interface_energy_with_no_reservoir_J_per_m2": 1.21, "values_are": "means over the cells", "cells_without_a_result": 0, "barrier_standard_error_eV": 0.07, "barrier_standard_error_is": "from the 0.14 eV by which such a contact's cells usually scatter", "chemical_potentials_against_the_elements_eV": {"Ga": -0.44, "As": -0.44, "P": -0.59, "Ni": -0.53, "Si": -0.26}, "cells": [{"contact_face": "(100)", "contact_strains_percent": [3.3, -2.7], "area_angstrom2": 87.4, "formula": "As28Ga60Ni38P32Si60", "electron_barrier_eV": 1.11, "hole_barrier_eV": 0.7, "interface_energy_J_per_m2": 1.01, "k_mesh": [6, 2, 1], "largest_force_eV_per_angstrom": 0.051, "relaxation_settled": true, "thickest_mixed_layer_angstrom": 0.0, "contact_atoms": 98, "contact_atoms_over_3.6_angstrom_from_the_semiconductors": 61, "structure_from_the_learned_potential": {"lattice_angstrom": [[0.0, 5.561, 0.0], [-15.722, 0.0, 0.0], [5.595, 2.722, 43.846]], "species": ["Ni", "Ni", "Ni", "Ni", "Ni", "Ni", "Si", "Si", "Si", "Si", "Si", "Si", "Si", "Si", "Si", "Si", "Si", "Si", "Ni", "Ni", "Ni", "Ni", "Ni", "Ni", "Ni", "P", "P", "P", "Ga", "Ga", "P", "Ga", "Ga", "Ga", "As", "Ga", "Ga", "As", "As", "As", "Ga", "P", "P", "Ga", "P", "P", "Ga", "Ga", "Ga", "Ga", "Ga", "Ga", "Ga", "As", "As", "As", "As", "Ga", "P", "Ga", "P", "Ga", "P", "Ga", "P", "As", "Ga", "As", "Ga", "As", "Ga", "As", "Ga", "Ga", "P", "Ga", "P", "Ga", "P", "Ga", "P", "As", "Ga", "As", "Ga", "As", "Ga", "As", "Ga", "Ga", "P", "Ga", "P", "Ga", "P", "Ga", "P", "As", "Ga", "As", "Ga", "As", "Ga", "As", "Ga", "Ga", "P", "Ga", "P", "Ga", "P", "Ga", "P", "As", "As", "As", "As", "Ga", "Ga", "Ga", "Ga", "Ga", "Ga", "Ga", "P", "P", "Ga", "P", "P", "Ga", "As", "Ga", "As", "As", "As", "Ga", "Ga", "P", "Ga", "Ga", "P", "Ga", "Ga", "P", "P", "Ni", "Ni", "Ni", "Ni", "Ni", "Ni", "Ni", "Si", "Si", "Si", "Si", "Si", "Si", "Si", "Si", "Si", "Si", "Si", "Si", "Ni", "Ni", "Ni", "Ni", "Ni", "Ni", "Si", "Si", "Si", "Si", "Si", "Si", "Si", "Si", "Si", "Si", "Si", "Si", "Ni", "Ni", "Ni", "Ni", "Ni", "Ni", "Si", "Si", "Si", "Si", "Si", "Si", "Si", "Si", "Si", "Si", "Si", "Si", "Ni", "Ni", "Ni", "Ni", "Ni", "Ni", "Si", "Si", "Si", "Si", "Si", "Si", "Si", "Si", "Si", "Si", "Si", "Si"], "cartesian_positions_angstrom": [[-6.454, 3.369, -17.978], [-11.691, 3.47, -17.964], [-3.869, 0.535, -17.95], [-9.104, 0.6, -17.923], [-1.223, 3.34, -17.912], [-14.346, 0.611, -17.867], [-12.999, 2.074, -16.641], [-2.568, 1.952, -16.633], [-10.402, 2.051, -16.63], [-5.149, 2.005, -16.612], [-7.773, 2.023, -16.565], [-2.598, 4.653, -16.551], [-12.935, 4.873, -16.514], [-7.777, 4.733, -16.52], [-15.657, 4.728, -16.496], [-5.155, 4.672, -16.505], [-15.641, 2.018, -16.413], [-10.409, 4.855, -16.428], [-6.448, 0.615, -15.428], [-9.124, 3.351, -15.359], [-1.411, 0.484, -15.338], [-14.156, 3.445, -15.281], [-11.714, 0.881, -15.214], [-3.826, 3.268, -15.212], [-15.722, 1.995, -14.109], [-2.227, 2.068, -13.992], [-9.877, 1.672, -13.993], [-5.232, 1.754, -13.995], [-8.27, 5.457, -13.984], [-15.429, 5.125, -13.863], [-13.556, 1.67, -13.798], [-3.618, 5.491, -13.858], [-12.78, 4.828, -13.849], [-5.809, 2.82, -11.918], [-7.883, 4.154, -11.935], [-9.87, 2.697, -11.866], [-1.996, 2.742, -11.7], [-11.816, 4.162, -11.743], [-3.862, 4.294, -11.742], [-15.668, 4.045, -11.704], [-13.662, 2.614, -11.602], [-5.905, 1.448, -9.921], [-9.81, 1.385, -9.868], [-7.84, 5.601, -9.933], [-1.952, 1.374, -9.787], [-13.754, 1.302, -9.702], [-11.76, 5.609, -9.79], [-0.006, 5.565, -9.785], [-3.95, 5.68, -9.78], [-9.789, 2.722, -7.886], [-5.914, 2.743, -7.903], [-1.97, 2.746, -7.837], [-13.744, 2.732, -7.809], [-7.853, 4.198, -7.917], [-3.945, 4.176, -7.866], [-11.761, 4.142, -7.855], [0.002, 4.152, -7.822], [-11.77, 0.038, -5.896], [-13.745, 1.374, -5.873], [-7.853, 0.038, -5.911], [-9.811, 1.391, -5.908], [-3.946, 0.044, -5.893], [-5.901, 1.401, -5.921], [-0.004, 0.054, -5.879], [-1.977, 1.385, -5.891], [-11.791, 4.171, -3.931], [-13.756, 2.732, -3.931], [-7.861, 4.171, -3.931], [-9.826, 2.732, -3.931], [-3.93, 4.171, -3.931], [-5.896, 2.732, -3.931], [0.0, 4.171, -3.931], [-1.965, 2.732, -3.931], [-11.791, 0.049, -1.965], [-13.756, 1.39, -1.965], [-7.861, 0.049, -1.965], [-9.826, 1.39, -1.965], [-3.93, 0.049, -1.965], [-5.896, 1.39, -1.965], [0.0, 0.049, -1.965], [-1.965, 1.39, -1.965], [-11.791, 4.171, 0.0], [-13.756, 2.732, 0.0], [-7.861, 4.171, 0.0], [-9.826, 2.732, 0.0], [-3.93, 4.171, 0.0], [-5.896, 2.732, 0.0], [0.0, 4.171, 0.0], [-1.965, 2.732, 0.0], [-11.791, 0.049, 1.965], [-13.756, 1.39, 1.965], [-7.861, 0.049, 1.965], [-9.826, 1.39, 1.965], [-3.93, 0.049, 1.965], [-5.896, 1.39, 1.965], [0.0, 0.049, 1.965], [-1.965, 1.39, 1.965], [-11.791, 4.171, 3.931], [-13.756, 2.732, 3.931], [-7.861, 4.171, 3.931], [-9.826, 2.732, 3.931], [-3.93, 4.171, 3.931], [-5.896, 2.732, 3.931], [0.0, 4.171, 3.931], [-1.965, 2.732, 3.931], [-11.796, 0.04, 5.896], [-13.766, 1.378, 5.885], [-7.865, 0.048, 5.89], [-9.831, 1.385, 5.896], [-3.924, 0.037, 5.903], [-5.893, 1.384, 5.881], [-0.013, 0.035, 5.906], [-1.97, 1.389, 5.913], [-11.795, 4.146, 7.856], [-7.866, 4.183, 7.859], [-0.02, 4.151, 7.879], [-3.921, 4.18, 7.889], [-5.894, 2.759, 7.814], [-9.824, 2.736, 7.854], [-13.774, 2.718, 7.846], [-1.97, 2.713, 7.901], [-11.781, 5.6, 9.8], [-7.89, 5.646, 9.807], [-3.927, 5.648, 9.846], [-13.783, 1.278, 9.743], [-5.909, 1.413, 9.759], [-0.037, 5.53, 9.886], [-9.844, 1.408, 9.834], [-1.958, 1.4, 9.912], [-5.92, 2.89, 11.592], [-11.807, 4.087, 11.72], [-13.671, 2.552, 11.678], [-7.928, 4.237, 11.782], [-3.926, 4.246, 11.838], [-15.644, 4.037, 11.841], [-9.833, 2.696, 11.855], [-1.982, 2.724, 11.942], [-6.062, 1.714, 13.602], [-4.153, 5.758, 13.746], [-7.931, 5.691, 13.741], [-13.463, 1.514, 13.837], [-12.542, 4.745, 13.895], [-15.15, 5.227, 13.908], [-9.698, 1.667, 13.999], [-2.355, 1.687, 14.066], [-11.42, 0.769, 15.227], [-13.899, 3.268, 15.292], [-3.474, 3.259, 15.368], [-8.736, 3.282, 15.345], [-6.104, 3.119, 15.396], [-6.067, 0.435, 15.408], [-0.956, 0.576, 15.434], [-10.086, 4.756, 16.416], [-15.299, 4.676, 16.496], [-12.634, 4.755, 16.512], [-7.503, 4.725, 16.535], [-2.184, 4.657, 16.575], [-15.289, 1.967, 16.553], [-4.716, 4.694, 16.576], [-10.083, 1.997, 16.583], [-2.178, 1.965, 16.662], [-7.483, 1.839, 16.628], [-4.743, 1.837, 16.667], [-12.678, 1.978, 16.662], [-13.976, 0.515, 17.93], [-8.817, 0.537, 17.947], [-11.361, 3.386, 17.961], [-6.123, 3.318, 17.961], [-0.856, 3.331, 18.001], [-3.458, 0.516, 18.024], [-12.665, 1.938, 19.247], [-10.061, 4.721, 19.265], [-2.17, 1.932, 19.305], [-15.268, 4.721, 19.268], [-7.453, 1.927, 19.244], [-4.817, 4.697, 19.261], [-10.069, 1.96, 19.267], [-7.45, 4.716, 19.23], [-15.274, 1.915, 19.244], [-12.674, 4.729, 19.272], [-4.81, 1.928, 19.266], [-2.165, 4.692, 19.283], [-13.968, 3.303, 20.605], [-11.361, 0.555, 20.611], [-3.509, 3.317, 20.61], [-0.858, 0.538, 20.619], [-8.738, 3.328, 20.602], [-6.137, 0.551, 20.582], [-12.657, 4.699, 21.929], [-10.047, 4.718, 21.944], [-10.044, 1.936, 21.94], [-7.432, 1.944, 21.942], [-2.188, 4.712, 21.935], [-15.28, 4.696, 21.93], [-15.277, 1.922, 21.943], [-12.663, 1.925, 21.949], [-7.436, 4.73, 21.925], [-4.817, 4.727, 21.923], [-4.822, 1.937, 21.945], [-2.186, 1.926, 21.936], [-13.963, 0.513, 23.269], [-11.348, 3.31, 23.275], [-3.497, 0.542, 23.257], [-0.886, 3.315, 23.254], [-8.741, 0.551, 23.278], [-6.13, 3.358, 23.269], [-12.653, 1.895, 24.613], [-10.044, 1.932, 24.647], [-10.04, 4.702, 24.625], [-7.432, 4.742, 24.627], [-2.193, 1.937, 24.612], [-15.292, 1.91, 24.59], [-15.28, 4.674, 24.584], [-12.665, 4.675, 24.607], [-7.442, 1.978, 24.611], [-4.796, 1.968, 24.594], [-4.81, 4.74, 24.601], [-2.19, 4.704, 24.613]]}, "structure_relaxed_in_r2scan": {"lattice_angstrom": [[0.0, 5.561, 0.0], [-15.722, 0.0, 0.0], [5.577, 2.73, 43.899]], "species": ["Ni", "Ni", "Ni", "Ni", "Ni", "Ni", "Si", "Si", "Si", "Si", "Si", "Si", "Si", "Si", "Si", "Si", "Si", "Si", "Ni", "Ni", "Ni", "Ni", "Ni", "Ni", "Ni", "P", "P", "P", "Ga", "Ga", "P", "Ga", "Ga", "Ga", "As", "Ga", "Ga", "As", "As", "As", "Ga", "P", "P", "Ga", "P", "P", "Ga", "Ga", "Ga", "Ga", "Ga", "Ga", "Ga", "As", "As", "As", "As", "Ga", "P", "Ga", "P", "Ga", "P", "Ga", "P", "As", "Ga", "As", "Ga", "As", "Ga", "As", "Ga", "Ga", "P", "Ga", "P", "Ga", "P", "Ga", "P", "As", "Ga", "As", "Ga", "As", "Ga", "As", "Ga", "Ga", "P", "Ga", "P", "Ga", "P", "Ga", "P", "As", "Ga", "As", "Ga", "As", "Ga", "As", "Ga", "Ga", "P", "Ga", "P", "Ga", "P", "Ga", "P", "As", "As", "As", "As", "Ga", "Ga", "Ga", "Ga", "Ga", "Ga", "Ga", "P", "P", "Ga", "P", "P", "Ga", "As", "Ga", "As", "As", "As", "Ga", "Ga", "P", "Ga", "Ga", "P", "Ga", "Ga", "P", "P", "Ni", "Ni", "Ni", "Ni", "Ni", "Ni", "Ni", "Si", "Si", "Si", "Si", "Si", "Si", "Si", "Si", "Si", "Si", "Si", "Si", "Ni", "Ni", "Ni", "Ni", "Ni", "Ni", "Si", "Si", "Si", "Si", "Si", "Si", "Si", "Si", "Si", "Si", "Si", "Si", "Ni", "Ni", "Ni", "Ni", "Ni", "Ni", "Si", "Si", "Si", "Si", "Si", "Si", "Si", "Si", "Si", "Si", "Si", "Si", "Ni", "Ni", "Ni", "Ni", "Ni", "Ni", "Si", "Si", "Si", "Si", "Si", "Si", "Si", "Si", "Si", "Si", "Si", "Si"], "cartesian_positions_angstrom": [[-6.429, 3.342, -18.03], [-11.672, 3.457, -18.007], [-3.846, 0.518, -18.0], [-9.099, 0.579, -17.956], [-1.206, 3.333, -17.951], [-14.341, 0.599, -17.862], [-12.974, 2.087, -16.625], [-2.552, 1.925, -16.644], [-10.364, 2.057, -16.62], [-5.14, 1.971, -16.618], [-7.744, 1.98, -16.595], [-2.594, 4.635, -16.578], [-12.893, 4.866, -16.498], [-7.748, 4.729, -16.572], [-15.662, 4.701, -16.473], [-5.135, 4.647, -16.552], [-15.64, 2.013, -16.431], [-10.391, 4.847, -16.407], [-6.412, 0.562, -15.423], [-9.052, 3.353, -15.375], [-1.439, 0.459, -15.326], [-14.138, 3.453, -15.267], [-11.679, 0.91, -15.198], [-3.815, 3.23, -15.232], [-15.715, 1.978, -14.16], [-2.21, 2.061, -13.97], [-9.855, 1.7, -13.968], [-5.241, 1.777, -13.974], [-8.297, 5.435, -13.992], [-15.42, 5.128, -13.85], [-13.565, 1.657, -13.782], [-3.679, 5.483, -13.875], [-12.791, 4.849, -13.847], [-5.84, 2.817, -11.891], [-7.895, 4.181, -11.894], [-9.87, 2.709, -11.847], [-2.053, 2.751, -11.676], [-11.813, 4.177, -11.745], [-3.905, 4.306, -11.739], [-15.704, 4.03, -11.698], [-13.674, 2.634, -11.603], [-5.916, 1.459, -9.892], [-9.82, 1.399, -9.852], [-7.851, 5.615, -9.91], [-1.972, 1.376, -9.777], [-13.767, 1.312, -9.707], [-11.772, 5.622, -9.795], [-0.022, 5.571, -9.799], [-3.969, 5.68, -9.774], [-9.799, 2.727, -7.876], [-5.919, 2.747, -7.886], [-1.975, 2.743, -7.832], [-13.756, 2.732, -7.811], [-7.861, 4.205, -7.901], [-3.948, 4.178, -7.858], [-11.774, 4.148, -7.859], [-0.007, 4.159, -7.826], [-11.775, 0.041, -5.9], [-13.749, 1.378, -5.872], [-7.858, 0.044, -5.906], [-9.815, 1.393, -5.901], [-3.945, 0.048, -5.892], [-5.903, 1.4, -5.911], [-0.004, 0.056, -5.883], [-1.976, 1.386, -5.886], [-11.791, 4.171, -3.931], [-13.756, 2.732, -3.931], [-7.861, 4.171, -3.931], [-9.826, 2.732, -3.931], [-3.93, 4.171, -3.931], [-5.896, 2.732, -3.931], [0.0, 4.171, -3.931], [-1.965, 2.732, -3.931], [-11.791, 0.049, -1.965], [-13.756, 1.39, -1.965], [-7.861, 0.049, -1.965], [-9.826, 1.39, -1.965], [-3.93, 0.049, -1.965], [-5.896, 1.39, -1.965], [0.0, 0.049, -1.965], [-1.965, 1.39, -1.965], [-11.791, 4.171, 0.0], [-13.756, 2.732, 0.0], [-7.861, 4.171, 0.0], [-9.826, 2.732, 0.0], [-3.93, 4.171, 0.0], [-5.896, 2.732, 0.0], [0.0, 4.171, 0.0], [-1.965, 2.732, 0.0], [-11.791, 0.049, 1.965], [-13.756, 1.39, 1.965], [-7.861, 0.049, 1.965], [-9.826, 1.39, 1.965], [-3.93, 0.049, 1.965], [-5.896, 1.39, 1.965], [0.0, 0.049, 1.965], [-1.965, 1.39, 1.965], [-11.791, 4.171, 3.931], [-13.756, 2.732, 3.931], [-7.861, 4.171, 3.931], [-9.826, 2.732, 3.931], [-3.93, 4.171, 3.931], [-5.896, 2.732, 3.931], [0.0, 4.171, 3.931], [-1.965, 2.732, 3.931], [-11.796, 0.044, 5.898], [-13.764, 1.382, 5.881], [-7.865, 0.052, 5.891], [-9.83, 1.389, 5.893], [-3.924, 0.04, 5.904], [-5.893, 1.387, 5.881], [-0.012, 0.041, 5.904], [-1.97, 1.391, 5.907], [-11.796, 4.153, 7.853], [-7.867, 4.186, 7.855], [-0.021, 4.156, 7.868], [-3.923, 4.183, 7.885], [-5.895, 2.757, 7.816], [-9.827, 2.739, 7.852], [-13.775, 2.721, 7.839], [-1.97, 2.713, 7.894], [-11.78, 5.614, 9.798], [-7.887, 5.655, 9.804], [-3.927, 5.655, 9.845], [-13.783, 1.289, 9.732], [-5.907, 1.422, 9.765], [-0.037, 5.541, 9.872], [-9.839, 1.42, 9.83], [-1.96, 1.41, 9.902], [-5.917, 2.907, 11.59], [-11.806, 4.096, 11.704], [-13.685, 2.563, 11.666], [-7.922, 4.258, 11.778], [-3.929, 4.267, 11.837], [-15.656, 4.052, 11.821], [-9.828, 2.713, 11.845], [-1.989, 2.739, 11.93], [-6.065, 1.746, 13.615], [-4.154, 5.804, 13.742], [-7.921, 5.723, 13.741], [-13.46, 1.505, 13.805], [-12.559, 4.733, 13.877], [-15.129, 5.209, 13.896], [-9.699, 1.688, 13.981], [-2.337, 1.696, 14.048], [-11.434, 0.785, 15.193], [-13.885, 3.269, 15.271], [-3.444, 3.235, 15.382], [-8.748, 3.282, 15.348], [-6.101, 3.156, 15.408], [-6.062, 0.416, 15.417], [-0.932, 0.558, 15.421], [-10.11, 4.76, 16.41], [-15.295, 4.657, 16.477], [-12.626, 4.751, 16.499], [-7.536, 4.732, 16.526], [-2.167, 4.669, 16.584], [-15.276, 1.954, 16.543], [-4.678, 4.693, 16.565], [-10.088, 1.992, 16.556], [-2.164, 1.927, 16.644], [-7.482, 1.841, 16.62], [-4.741, 1.835, 16.66], [-12.682, 1.969, 16.647], [-13.971, 0.498, 17.936], [-8.837, 0.543, 17.951], [-11.364, 3.375, 17.976], [-6.128, 3.333, 17.96], [-0.857, 3.316, 18.008], [-3.47, 0.522, 18.056], [-12.662, 1.928, 19.237], [-10.058, 4.711, 19.262], [-2.163, 1.923, 19.311], [-15.263, 4.705, 19.265], [-7.461, 1.938, 19.219], [-4.826, 4.692, 19.262], [-10.071, 1.968, 19.276], [-7.46, 4.715, 19.224], [-15.273, 1.901, 19.235], [-12.679, 4.717, 19.28], [-4.819, 1.945, 19.256], [-2.159, 4.693, 19.277], [-13.97, 3.284, 20.632], [-11.36, 0.551, 20.617], [-3.512, 3.319, 20.625], [-0.842, 0.524, 20.635], [-8.729, 3.329, 20.622], [-6.153, 0.562, 20.586], [-12.649, 4.696, 21.941], [-10.044, 4.72, 21.961], [-10.039, 1.93, 21.948], [-7.442, 1.944, 21.965], [-2.187, 4.704, 21.944], [-15.279, 4.688, 21.952], [-15.273, 1.903, 21.967], [-12.658, 1.911, 21.975], [-7.438, 4.737, 21.941], [-4.827, 4.727, 21.926], [-4.828, 1.939, 21.957], [-2.183, 1.918, 21.931], [-13.953, 0.5, 23.298], [-11.334, 3.308, 23.285], [-3.495, 0.535, 23.25], [-0.897, 3.3, 23.266], [-8.744, 0.548, 23.306], [-6.145, 3.363, 23.291], [-12.64, 1.898, 24.638], [-10.043, 1.932, 24.698], [-10.038, 4.696, 24.662], [-7.443, 4.736, 24.683], [-2.196, 1.916, 24.636], [-15.294, 1.904, 24.609], [-15.281, 4.655, 24.608], [-12.66, 4.662, 24.648], [-7.45, 1.98, 24.653], [-4.796, 1.957, 24.609], [-4.808, 4.74, 24.634], [-2.197, 4.696, 24.638]]}}, {"contact_face": "(100)", "contact_strains_percent": [3.2, -2.6], "area_angstrom2": 87.4, "formula": "As28Ga60Ni37P32Si60", "electron_barrier_eV": 1.13, "hole_barrier_eV": 0.68, "interface_energy_J_per_m2": 1.0, "k_mesh": [4, 2, 1], "largest_force_eV_per_angstrom": 0.042, "relaxation_settled": true, "thickest_mixed_layer_angstrom": 0.0, "contact_atoms": 97, "contact_atoms_over_3.6_angstrom_from_the_semiconductors": 68, "structure_from_the_learned_potential": {"lattice_angstrom": [[7.861, 0.0, 0.0], [0.0, 11.122, 0.0], [-1.971, 1.819, 44.048]], "species": ["Ni", "Ni", "Ni", "Ni", "Ni", "Ni", "Si", "Si", "Si", "Si", "Si", "Si", "Si", "Si", "Si", "Si", "Si", "Si", "Ni", "Ni", "Ni", "Ni", "Ni", "Ni", "P", "P", "Ga", "Ga", "P", "P", "Ga", "Ga", "As", "As", "Ga", "Ga", "Ga", "Ga", "As", "As", "P", "P", "Ga", "Ga", "P", "P", "Ga", "Ga", "Ga", "Ga", "Ga", "Ga", "As", "As", "As", "As", "Ga", "P", "Ga", "P", "Ga", "P", "Ga", "P", "As", "Ga", "As", "Ga", "As", "Ga", "As", "Ga", "Ga", "P", "Ga", "P", "Ga", "P", "Ga", "P", "As", "Ga", "As", "Ga", "As", "Ga", "As", "Ga", "Ga", "P", "Ga", "P", "Ga", "P", "Ga", "P", "As", "Ga", "As", "Ga", "As", "Ga", "As", "Ga", "Ga", "P", "Ga", "P", "Ga", "P", "Ga", "P", "As", "As", "As", "As", "Ga", "Ga", "Ga", "Ga", "Ga", "Ga", "Ga", "P", "P", "Ga", "P", "P", "As", "As", "Ga", "Ga", "Ga", "Ga", "As", "As", "Ga", "Ga", "P", "P", "Ga", "Ga", "P", "P", "Ni", "Ni", "Ni", "Ni", "Ni", "Ni", "Ni", "Si", "Si", "Si", "Si", "Si", "Si", "Si", "Si", "Si", "Si", "Si", "Si", "Ni", "Ni", "Ni", "Ni", "Ni", "Ni", "Si", "Si", "Si", "Si", "Si", "Si", "Si", "Si", "Si", "Si", "Si", "Si", "Ni", "Ni", "Ni", "Ni", "Ni", "Ni", "Si", "Si", "Si", "Si", "Si", "Si", "Si", "Si", "Si", "Si", "Si", "Si", "Ni", "Ni", "Ni", "Ni", "Ni", "Ni", "Si", "Si", "Si", "Si", "Si", "Si", "Si", "Si", "Si", "Si", "Si", "Si"], "cartesian_positions_angstrom": [[3.926, 4.185, -18.109], [7.857, 4.185, -18.109], [3.924, 7.903, -18.001], [7.853, 7.903, -18.001], [3.914, 0.408, -17.968], [7.845, 0.408, -17.968], [5.888, 7.877, -16.733], [1.957, 7.877, -16.733], [1.963, 4.154, -16.73], [5.893, 4.154, -16.731], [5.879, 0.379, -16.649], [1.948, 0.379, -16.648], [3.927, 5.966, -16.623], [7.858, 5.966, -16.623], [7.864, 2.361, -16.603], [3.933, 2.361, -16.603], [3.897, 9.716, -16.425], [7.828, 9.716, -16.425], [1.97, 2.302, -15.527], [5.9, 2.302, -15.528], [5.895, 6.013, -15.46], [1.964, 6.013, -15.459], [5.853, 9.584, -15.255], [1.922, 9.584, -15.255], [5.876, 7.647, -13.88], [1.945, 7.647, -13.88], [3.921, 6.078, -13.866], [7.851, 6.078, -13.866], [5.933, 1.07, -13.742], [2.002, 1.07, -13.741], [0.039, 10.79, -13.686], [3.969, 10.79, -13.686], [0.018, 4.281, -12.061], [3.948, 4.281, -12.061], [5.917, 2.761, -11.974], [1.986, 2.761, -11.974], [1.968, 8.272, -11.566], [5.898, 8.272, -11.567], [7.864, 9.66, -11.576], [3.934, 9.659, -11.576], [1.971, 1.501, -9.878], [5.902, 1.501, -9.878], [3.94, 5.499, -9.898], [7.87, 5.499, -9.898], [1.975, 6.827, -9.756], [5.905, 6.828, -9.756], [7.867, 11.28, -9.79], [3.936, 11.28, -9.79], [5.903, 8.299, -7.858], [1.972, 8.299, -7.858], [5.9, 2.736, -7.852], [1.97, 2.736, -7.852], [0.007, 9.756, -7.875], [3.938, 9.756, -7.875], [3.935, 4.152, -7.872], [0.005, 4.152, -7.872], [7.863, 0.039, -5.889], [5.898, 6.955, -5.895], [7.863, 5.608, -5.908], [5.897, 1.382, -5.896], [3.932, 0.039, -5.889], [1.968, 6.954, -5.895], [3.933, 5.608, -5.908], [1.967, 1.382, -5.896], [7.861, 9.732, -3.931], [5.896, 8.293, -3.931], [7.861, 4.171, -3.931], [5.896, 2.732, -3.931], [3.93, 9.732, -3.931], [1.965, 8.293, -3.931], [3.93, 4.171, -3.931], [1.965, 2.732, -3.931], [7.861, 0.049, -1.965], [5.896, 6.951, -1.965], [7.861, 5.61, -1.965], [5.896, 1.39, -1.965], [3.93, 0.049, -1.965], [1.965, 6.951, -1.965], [3.93, 5.61, -1.965], [1.965, 1.39, -1.965], [7.861, 9.732, 0.0], [5.896, 8.293, 0.0], [7.861, 4.171, 0.0], [5.896, 2.732, 0.0], [3.93, 9.732, 0.0], [1.965, 8.293, 0.0], [3.93, 4.171, 0.0], [1.965, 2.732, 0.0], [7.861, 0.049, 1.965], [5.896, 6.951, 1.965], [7.861, 5.61, 1.965], [5.896, 1.39, 1.965], [3.93, 0.049, 1.965], [1.965, 6.951, 1.965], [3.93, 5.61, 1.965], [1.965, 1.39, 1.965], [7.861, 9.732, 3.931], [5.896, 8.293, 3.931], [7.861, 4.171, 3.931], [5.896, 2.732, 3.931], [3.93, 9.732, 3.931], [1.965, 8.293, 3.931], [3.93, 4.171, 3.931], [1.965, 2.732, 3.931], [7.857, 0.034, 5.894], [5.891, 6.953, 5.893], [7.857, 5.608, 5.905], [5.891, 1.378, 5.892], [3.927, 0.034, 5.893], [1.962, 6.953, 5.893], [3.926, 5.604, 5.913], [1.962, 1.378, 5.892], [-0.006, 4.142, 7.856], [3.925, 4.15, 7.88], [3.926, 9.747, 7.875], [-0.004, 9.75, 7.879], [1.963, 2.73, 7.85], [5.887, 2.73, 7.849], [5.891, 8.292, 7.862], [1.962, 8.292, 7.861], [3.92, 11.263, 9.797], [7.851, 11.274, 9.796], [-0.007, 5.493, 9.873], [1.957, 6.827, 9.762], [5.889, 6.827, 9.763], [3.924, 5.497, 9.911], [5.881, 1.49, 9.872], [1.96, 1.49, 9.872], [-0.01, 9.658, 11.588], [3.921, 9.653, 11.598], [5.889, 8.266, 11.586], [1.952, 8.266, 11.586], [1.963, 2.75, 11.964], [5.886, 2.75, 11.963], [7.854, 4.254, 12.015], [3.923, 4.281, 12.076], [7.854, 10.798, 13.692], [3.925, 10.809, 13.697], [5.894, 1.087, 13.745], [1.955, 1.086, 13.747], [7.841, 6.002, 13.84], [3.91, 6.109, 13.872], [5.888, 7.614, 13.891], [1.92, 7.614, 13.891], [1.923, 9.551, 15.283], [5.873, 9.55, 15.283], [5.906, 5.986, 15.504], [1.924, 5.986, 15.505], [7.845, 4.202, 15.566], [5.896, 2.303, 15.554], [1.926, 2.304, 15.555], [3.902, 9.689, 16.436], [7.832, 9.688, 16.456], [3.911, 2.329, 16.62], [3.914, 5.947, 16.638], [7.841, 2.228, 16.676], [5.868, 0.359, 16.658], [1.949, 0.359, 16.659], [7.845, 6.076, 16.766], [1.943, 7.857, 16.773], [5.883, 7.855, 16.772], [5.814, 4.135, 16.786], [2.011, 4.136, 16.787], [3.915, 7.861, 18.04], [3.911, 0.378, 17.991], [7.841, 0.359, 18.013], [7.845, 7.915, 18.1], [7.846, 4.162, 18.154], [3.915, 4.17, 18.157], [1.944, 4.144, 19.368], [1.954, 0.399, 19.286], [1.962, 7.86, 19.346], [5.888, 4.145, 19.368], [5.871, 0.399, 19.286], [5.868, 7.86, 19.346], [7.844, 6.023, 19.439], [7.844, 2.242, 19.366], [7.844, 9.72, 19.442], [3.914, 6.022, 19.436], [3.913, 2.245, 19.355], [3.914, 9.702, 19.399], [5.88, 2.253, 20.682], [5.87, 9.706, 20.718], [5.884, 6.004, 20.741], [1.95, 2.252, 20.682], [1.96, 9.705, 20.718], [1.947, 6.004, 20.741], [7.846, 2.264, 21.984], [7.846, 9.706, 21.997], [7.847, 5.988, 22.04], [3.916, 2.264, 21.982], [3.916, 9.707, 21.997], [3.916, 5.988, 22.033], [5.88, 4.111, 22.078], [5.877, 0.429, 22.082], [5.88, 7.862, 22.092], [1.949, 4.111, 22.078], [1.952, 0.429, 22.082], [1.952, 7.862, 22.092], [3.915, 0.428, 23.373], [3.917, 7.866, 23.377], [3.916, 4.099, 23.381], [7.846, 0.425, 23.368], [7.848, 7.869, 23.376], [7.846, 4.098, 23.384], [5.881, 0.429, 24.675], [5.883, 7.874, 24.673], [5.881, 4.091, 24.713], [1.95, 0.429, 24.675], [1.953, 7.874, 24.673], [1.951, 4.091, 24.713], [3.91, 2.252, 24.786], [3.915, 9.713, 24.759], [3.918, 5.987, 24.719], [7.84, 2.249, 24.785], [7.845, 9.714, 24.762], [7.849, 5.988, 24.719]]}, "structure_relaxed_in_r2scan": {"lattice_angstrom": [[7.861, 0.0, 0.0], [0.0, 11.122, 0.0], [-1.975, 1.804, 44.053]], "species": ["Ni", "Ni", "Ni", "Ni", "Ni", "Ni", "Si", "Si", "Si", "Si", "Si", "Si", "Si", "Si", "Si", "Si", "Si", "Si", "Ni", "Ni", "Ni", "Ni", "Ni", "Ni", "P", "P", "Ga", "Ga", "P", "P", "Ga", "Ga", "As", "As", "Ga", "Ga", "Ga", "Ga", "As", "As", "P", "P", "Ga", "Ga", "P", "P", "Ga", "Ga", "Ga", "Ga", "Ga", "Ga", "As", "As", "As", "As", "Ga", "P", "Ga", "P", "Ga", "P", "Ga", "P", "As", "Ga", "As", "Ga", "As", "Ga", "As", "Ga", "Ga", "P", "Ga", "P", "Ga", "P", "Ga", "P", "As", "Ga", "As", "Ga", "As", "Ga", "As", "Ga", "Ga", "P", "Ga", "P", "Ga", "P", "Ga", "P", "As", "Ga", "As", "Ga", "As", "Ga", "As", "Ga", "Ga", "P", "Ga", "P", "Ga", "P", "Ga", "P", "As", "As", "As", "As", "Ga", "Ga", "Ga", "Ga", "Ga", "Ga", "Ga", "P", "P", "Ga", "P", "P", "As", "As", "Ga", "Ga", "Ga", "Ga", "As", "As", "Ga", "Ga", "P", "P", "Ga", "Ga", "P", "P", "Ni", "Ni", "Ni", "Ni", "Ni", "Ni", "Ni", "Si", "Si", "Si", "Si", "Si", "Si", "Si", "Si", "Si", "Si", "Si", "Si", "Ni", "Ni", "Ni", "Ni", "Ni", "Ni", "Si", "Si", "Si", "Si", "Si", "Si", "Si", "Si", "Si", "Si", "Si", "Si", "Ni", "Ni", "Ni", "Ni", "Ni", "Ni", "Si", "Si", "Si", "Si", "Si", "Si", "Si", "Si", "Si", "Si", "Si", "Si", "Ni", "Ni", "Ni", "Ni", "Ni", "Ni", "Si", "Si", "Si", "Si", "Si", "Si", "Si", "Si", "Si", "Si", "Si", "Si"], "cartesian_positions_angstrom": [[3.927, 4.2, -18.122], [7.859, 4.2, -18.122], [3.928, 7.942, -17.968], [7.857, 7.942, -17.969], [3.914, 0.417, -17.973], [7.847, 0.417, -17.973], [5.892, 7.867, -16.669], [1.962, 7.867, -16.669], [1.963, 4.145, -16.717], [5.893, 4.146, -16.719], [5.878, 0.374, -16.647], [1.948, 0.374, -16.646], [3.93, 5.976, -16.626], [7.861, 5.977, -16.626], [7.861, 2.379, -16.631], [3.93, 2.379, -16.631], [3.895, 9.75, -16.386], [7.825, 9.75, -16.386], [1.966, 2.28, -15.524], [5.897, 2.281, -15.525], [5.899, 5.99, -15.438], [1.969, 5.99, -15.438], [5.851, 9.598, -15.21], [1.921, 9.599, -15.21], [5.862, 7.64, -13.883], [1.932, 7.64, -13.883], [3.919, 6.044, -13.899], [7.85, 6.044, -13.898], [5.921, 1.084, -13.712], [1.991, 1.08, -13.713], [0.021, 10.809, -13.716], [3.954, 10.809, -13.716], [0.01, 4.282, -12.055], [3.94, 4.282, -12.055], [5.907, 2.77, -11.939], [1.977, 2.77, -11.94], [1.971, 8.274, -11.575], [5.901, 8.273, -11.574], [7.866, 9.662, -11.601], [3.936, 9.662, -11.601], [1.968, 1.497, -9.867], [5.899, 1.497, -9.866], [3.937, 5.501, -9.895], [7.867, 5.501, -9.895], [1.971, 6.828, -9.761], [5.902, 6.828, -9.761], [7.863, 11.277, -9.811], [3.933, 11.277, -9.811], [5.9, 8.292, -7.864], [1.969, 8.292, -7.864], [5.898, 2.734, -7.843], [1.968, 2.734, -7.844], [0.004, 9.752, -7.883], [3.934, 9.752, -7.883], [3.933, 4.151, -7.866], [0.003, 4.151, -7.867], [7.863, 0.037, -5.895], [5.897, 6.956, -5.895], [7.862, 5.612, -5.909], [5.897, 1.378, -5.892], [3.932, 0.037, -5.895], [1.967, 6.956, -5.895], [3.932, 5.612, -5.909], [1.967, 1.378, -5.892], [7.861, 9.732, -3.931], [5.896, 8.293, -3.931], [7.861, 4.171, -3.931], [5.896, 2.732, -3.931], [3.93, 9.732, -3.931], [1.965, 8.293, -3.931], [3.93, 4.171, -3.931], [1.965, 2.732, -3.931], [7.861, 0.049, -1.965], [5.896, 6.951, -1.965], [7.861, 5.61, -1.965], [5.896, 1.39, -1.965], [3.93, 0.049, -1.965], [1.965, 6.951, -1.965], [3.93, 5.61, -1.965], [1.965, 1.39, -1.965], [7.861, 9.732, 0.0], [5.896, 8.293, 0.0], [7.861, 4.171, 0.0], [5.896, 2.732, 0.0], [3.93, 9.732, 0.0], [1.965, 8.293, 0.0], [3.93, 4.171, 0.0], [1.965, 2.732, 0.0], [7.861, 0.049, 1.965], [5.896, 6.951, 1.965], [7.861, 5.61, 1.965], [5.896, 1.39, 1.965], [3.93, 0.049, 1.965], [1.965, 6.951, 1.965], [3.93, 5.61, 1.965], [1.965, 1.39, 1.965], [7.861, 9.732, 3.931], [5.896, 8.293, 3.931], [7.861, 4.171, 3.931], [5.896, 2.732, 3.931], [3.93, 9.732, 3.931], [1.965, 8.293, 3.931], [3.93, 4.171, 3.931], [1.965, 2.732, 3.931], [7.858, 0.036, 5.898], [5.893, 6.956, 5.894], [7.858, 5.614, 5.9], [5.892, 1.374, 5.888], [3.928, 0.035, 5.896], [1.963, 6.956, 5.894], [3.928, 5.61, 5.913], [1.964, 1.374, 5.888], [-0.004, 4.14, 7.838], [3.926, 4.151, 7.872], [3.927, 9.747, 7.881], [-0.004, 9.748, 7.884], [1.966, 2.726, 7.84], [5.887, 2.726, 7.841], [5.89, 8.29, 7.866], [1.963, 8.29, 7.865], [3.924, 11.256, 9.818], [7.854, 11.267, 9.818], [-0.004, 5.503, 9.842], [1.96, 6.833, 9.763], [5.891, 6.833, 9.764], [3.926, 5.504, 9.904], [5.884, 1.484, 9.859], [1.964, 1.484, 9.859], [-0.007, 9.657, 11.62], [3.923, 9.653, 11.627], [5.891, 8.262, 11.599], [1.957, 8.262, 11.598], [1.967, 2.765, 11.92], [5.891, 2.765, 11.921], [7.857, 4.264, 11.963], [3.927, 4.284, 12.064], [7.867, 10.846, 13.715], [3.935, 10.833, 13.731], [5.903, 1.114, 13.707], [1.968, 1.115, 13.706], [7.843, 5.928, 13.846], [3.91, 6.058, 13.907], [5.889, 7.588, 13.898], [1.908, 7.588, 13.897], [1.924, 9.545, 15.248], [5.856, 9.545, 15.249], [5.9, 5.957, 15.486], [1.941, 5.958, 15.486], [7.846, 4.204, 15.597], [5.903, 2.263, 15.564], [1.934, 2.263, 15.563], [3.896, 9.703, 16.412], [7.827, 9.703, 16.423], [3.917, 2.33, 16.659], [3.918, 5.939, 16.656], [7.848, 2.241, 16.72], [5.867, 0.334, 16.663], [1.948, 0.334, 16.663], [7.849, 6.074, 16.777], [1.938, 7.836, 16.724], [5.893, 7.835, 16.723], [5.816, 4.113, 16.774], [2.016, 4.113, 16.773], [3.916, 7.882, 18.018], [3.91, 0.368, 18.005], [7.84, 0.353, 18.024], [7.846, 7.932, 18.086], [7.846, 4.168, 18.176], [3.916, 4.172, 18.173], [1.947, 4.156, 19.39], [1.952, 0.398, 19.29], [1.962, 7.875, 19.337], [5.884, 4.156, 19.39], [5.87, 0.398, 19.29], [5.867, 7.875, 19.337], [7.845, 6.037, 19.431], [7.844, 2.246, 19.356], [7.845, 9.725, 19.444], [3.915, 6.036, 19.422], [3.914, 2.246, 19.346], [3.915, 9.703, 19.402], [5.879, 2.248, 20.687], [5.87, 9.712, 20.728], [5.881, 6.031, 20.756], [1.949, 2.249, 20.687], [1.959, 9.712, 20.727], [1.948, 6.031, 20.756], [7.845, 2.262, 21.989], [7.845, 9.714, 22.011], [7.845, 6.013, 22.067], [3.914, 2.264, 21.988], [3.915, 9.716, 22.014], [3.914, 6.009, 22.061], [5.878, 4.115, 22.058], [5.876, 0.434, 22.084], [5.88, 7.885, 22.104], [1.949, 4.115, 22.058], [1.953, 0.434, 22.084], [1.951, 7.885, 22.104], [3.915, 0.432, 23.377], [3.916, 7.894, 23.4], [3.913, 4.1, 23.367], [7.845, 0.428, 23.371], [7.846, 7.898, 23.401], [7.844, 4.1, 23.366], [5.881, 0.43, 24.687], [5.881, 7.887, 24.707], [5.878, 4.093, 24.722], [1.95, 0.43, 24.687], [1.951, 7.887, 24.707], [1.948, 4.093, 24.722], [3.908, 2.258, 24.787], [3.916, 9.732, 24.794], [3.918, 5.992, 24.707], [7.839, 2.255, 24.784], [7.847, 9.734, 24.796], [7.848, 5.993, 24.707]]}}, {"contact_face": "(110)", "contact_strains_percent": [3.3, 3.2], "area_angstrom2": 43.7, "formula": "As14Ga28Ni14P14Si27", "electron_barrier_eV": 1.03, "hole_barrier_eV": 0.77, "interface_energy_J_per_m2": 0.9, "rough_electron_barriers_at_the_semiconductors_upper_and_lower_faces_from_the_field_in_its_middle_eV": [0.87, 1.2], "k_mesh": [4, 4, 1], "largest_force_eV_per_angstrom": 0.07, "relaxation_settled": true, "thickest_mixed_layer_angstrom": 0.0, "contact_atoms": 41, "contact_atoms_over_3.6_angstrom_from_the_semiconductors": 30, "structure_from_the_learned_potential": {"lattice_angstrom": [[3.93, 5.561, 0.0], [-3.93, 5.561, 0.0], [-0.057, 3.795, 40.572]], "species": ["Ni", "Ni", "Si", "Si", "Si", "Si", "Si", "Ni", "Si", "Ni", "Si", "As", "As", "Ga", "Ga", "P", "P", "Ga", "Ga", "Ga", "Ga", "As", "As", "Ga", "P", "Ga", "P", "As", "Ga", "As", "Ga", "Ga", "P", "Ga", "P", "As", "Ga", "As", "Ga", "Ga", "P", "Ga", "P", "As", "Ga", "As", "Ga", "Ga", "P", "Ga", "P", "As", "As", "Ga", "Ga", "Ga", "Ga", "P", "P", "As", "As", "Ga", "Ga", "P", "P", "Ga", "Ga", "Si", "Si", "Ni", "Ni", "Si", "Si", "Si", "Si", "Ni", "Ni", "Si", "Si", "Si", "Si", "Si", "Si", "Ni", "Ni", "Si", "Si", "Si", "Si", "Ni", "Ni", "Si", "Si", "Si", "Si", "Ni", "Ni"], "cartesian_positions_angstrom": [[2.005, 8.29, -15.733], [-1.922, 8.324, -15.612], [-0.037, 4.105, -15.58], [0.119, 9.669, -15.58], [0.057, 1.44, -15.539], [0.028, 6.996, -15.535], [2.013, 4.348, -13.948], [-0.027, 11.118, -13.839], [2.001, 6.942, -13.817], [0.109, 5.544, -13.834], [-1.925, 6.721, -13.697], [0.039, 9.797, -11.882], [-0.017, 4.229, -11.881], [1.975, 8.277, -11.795], [-1.957, 8.256, -11.746], [1.97, 6.965, -9.82], [-1.956, 6.945, -9.79], [-0.003, 11.175, -9.854], [0.016, 5.606, -9.856], [1.971, 8.301, -7.855], [-1.959, 8.293, -7.839], [0.002, 9.733, -7.878], [0.01, 4.171, -7.876], [0.001, 0.041, -5.903], [-1.963, 6.944, -5.885], [0.004, 5.602, -5.902], [1.967, 6.95, -5.895], [0.0, 9.732, -3.931], [-1.965, 8.293, -3.931], [0.0, 4.171, -3.931], [1.965, 8.293, -3.931], [0.0, 0.049, -1.965], [-1.965, 6.951, -1.965], [0.0, 5.61, -1.965], [1.965, 6.951, -1.965], [0.0, 9.732, 0.0], [-1.965, 8.293, 0.0], [0.0, 4.171, 0.0], [1.965, 8.293, 0.0], [0.0, 0.049, 1.965], [-1.965, 6.951, 1.965], [0.0, 5.61, 1.965], [1.965, 6.951, 1.965], [0.0, 9.732, 3.931], [-1.965, 8.293, 3.931], [0.0, 4.171, 3.931], [1.965, 8.293, 3.931], [-0.004, 0.041, 5.896], [-1.969, 6.945, 5.895], [-0.004, 5.602, 5.896], [1.961, 6.945, 5.896], [-0.005, 4.163, 7.868], [-0.005, 9.724, 7.868], [-1.97, 8.292, 7.85], [1.96, 8.292, 7.85], [-0.009, 5.602, 9.826], [-0.009, 11.163, 9.827], [-1.974, 6.937, 9.816], [1.956, 6.936, 9.817], [-0.01, 9.712, 11.801], [-0.01, 4.15, 11.801], [-1.975, 8.29, 11.758], [1.955, 8.29, 11.761], [-1.979, 6.893, 13.708], [1.951, 6.892, 13.712], [-0.014, 10.997, 13.857], [-0.015, 5.436, 13.857], [-1.976, 8.091, 15.666], [1.954, 8.09, 15.672], [-0.008, 3.898, 15.831], [-0.009, 9.46, 15.831], [-1.973, 5.046, 15.827], [1.958, 5.048, 15.832], [-0.011, 2.377, 17.52], [-0.013, 7.938, 17.52], [-1.978, 6.62, 17.53], [1.953, 6.621, 17.54], [-0.012, 5.285, 17.63], [-0.012, 10.846, 17.63], [-1.977, 5.159, 19.397], [1.953, 5.167, 19.414], [1.952, 8.035, 19.414], [-1.979, 8.036, 19.403], [-0.012, 3.812, 19.435], [-0.015, 9.374, 19.435], [-0.016, 7.921, 21.265], [-0.011, 2.36, 21.264], [-0.015, 5.243, 21.287], [-0.012, 10.803, 21.288], [1.951, 6.591, 21.271], [-1.979, 6.582, 21.235], [-1.979, 5.101, 23.079], [1.951, 5.133, 23.125], [1.951, 8.004, 23.165], [-1.98, 8.015, 23.111], [-0.01, 3.795, 23.109], [-0.02, 9.355, 23.111]]}, "structure_relaxed_in_r2scan": {"lattice_angstrom": [[3.93, 5.561, 0.0], [-3.93, 5.561, 0.0], [-0.057, 3.84, 40.51]], "species": ["Ni", "Ni", "Si", "Si", "Si", "Si", "Si", "Ni", "Si", "Ni", "Si", "As", "As", "Ga", "Ga", "P", "P", "Ga", "Ga", "Ga", "Ga", "As", "As", "Ga", "P", "Ga", "P", "As", "Ga", "As", "Ga", "Ga", "P", "Ga", "P", "As", "Ga", "As", "Ga", "Ga", "P", "Ga", "P", "As", "Ga", "As", "Ga", "Ga", "P", "Ga", "P", "As", "As", "Ga", "Ga", "Ga", "Ga", "P", "P", "As", "As", "Ga", "Ga", "P", "P", "Ga", "Ga", "Si", "Si", "Ni", "Ni", "Si", "Si", "Si", "Si", "Ni", "Ni", "Si", "Si", "Si", "Si", "Si", "Si", "Ni", "Ni", "Si", "Si", "Si", "Si", "Ni", "Ni", "Si", "Si", "Si", "Si", "Ni", "Ni"], "cartesian_positions_angstrom": [[2.004, 8.298, -15.699], [-1.923, 8.338, -15.624], [-0.002, 4.077, -15.593], [0.083, 9.641, -15.594], [0.061, 1.442, -15.552], [0.02, 6.999, -15.546], [2.011, 4.337, -13.946], [-0.015, 11.113, -13.83], [2.001, 6.904, -13.84], [0.092, 5.54, -13.822], [-1.928, 6.766, -13.716], [0.019, 9.792, -11.859], [0.002, 4.226, -11.854], [1.975, 8.258, -11.821], [-1.959, 8.244, -11.738], [1.97, 6.974, -9.812], [-1.956, 6.946, -9.773], [-0.005, 11.186, -9.846], [0.018, 5.618, -9.844], [1.97, 8.301, -7.852], [-1.96, 8.301, -7.835], [0.004, 9.741, -7.872], [0.006, 4.178, -7.869], [0.002, 0.045, -5.903], [-1.962, 6.952, -5.885], [0.004, 5.606, -5.902], [1.968, 6.957, -5.892], [0.0, 9.732, -3.931], [-1.965, 8.293, -3.931], [0.0, 4.171, -3.931], [1.965, 8.293, -3.931], [0.0, 0.049, -1.965], [-1.965, 6.951, -1.965], [0.0, 5.61, -1.965], [1.965, 6.951, -1.965], [0.0, 9.732, 0.0], [-1.965, 8.293, 0.0], [0.0, 4.171, 0.0], [1.965, 8.293, 0.0], [0.0, 0.049, 1.965], [-1.965, 6.951, 1.965], [0.0, 5.61, 1.965], [1.965, 6.951, 1.965], [0.0, 9.732, 3.931], [-1.965, 8.293, 3.931], [0.0, 4.171, 3.931], [1.965, 8.293, 3.931], [-0.003, 0.038, 5.9], [-1.968, 6.949, 5.896], [-0.003, 5.6, 5.9], [1.962, 6.95, 5.896], [-0.005, 4.167, 7.871], [-0.006, 9.728, 7.871], [-1.97, 8.283, 7.862], [1.96, 8.284, 7.861], [-0.006, 5.6, 9.838], [-0.009, 11.162, 9.838], [-1.973, 6.942, 9.824], [1.958, 6.945, 9.824], [-0.01, 9.718, 11.797], [-0.008, 4.157, 11.797], [-1.974, 8.287, 11.774], [1.956, 8.29, 11.774], [-1.976, 6.893, 13.734], [1.954, 6.899, 13.732], [-0.014, 10.982, 13.886], [-0.008, 5.421, 13.886], [-1.976, 8.098, 15.683], [1.954, 8.095, 15.686], [-0.01, 3.88, 15.846], [-0.009, 9.441, 15.846], [-1.974, 5.013, 15.869], [1.956, 5.017, 15.871], [-0.009, 2.353, 17.525], [-0.016, 7.914, 17.526], [-1.978, 6.616, 17.543], [1.952, 6.618, 17.551], [-0.013, 5.297, 17.632], [-0.013, 10.858, 17.633], [-1.978, 5.134, 19.384], [1.952, 5.143, 19.403], [1.952, 8.053, 19.396], [-1.978, 8.058, 19.382], [-0.013, 3.797, 19.434], [-0.014, 9.358, 19.436], [-0.02, 7.911, 21.252], [-0.007, 2.35, 21.251], [-0.016, 5.271, 21.242], [-0.011, 10.832, 21.244], [1.952, 6.591, 21.241], [-1.979, 6.582, 21.204], [-1.98, 5.116, 23.055], [1.951, 5.134, 23.091], [1.952, 8.062, 23.088], [-1.98, 8.063, 23.055], [-0.01, 3.827, 23.066], [-0.017, 9.387, 23.069]]}}, {"contact_face": "(110)", "contact_strains_percent": [3.3, 3.2], "area_angstrom2": 65.6, "formula": "As21Ga46Ni21P24Si39", "electron_barrier_eV": 1.03, "hole_barrier_eV": 0.77, "interface_energy_J_per_m2": 0.99, "rough_electron_barriers_at_the_semiconductors_upper_and_lower_faces_from_the_field_in_its_middle_eV": [1.09, 0.98], "k_mesh": [4, 4, 1], "largest_force_eV_per_angstrom": 0.063, "relaxation_settled": true, "thickest_mixed_layer_angstrom": 0.4, "contact_atoms": 60, "contact_atoms_over_3.6_angstrom_from_the_semiconductors": 39, "structure_from_the_learned_potential": {"lattice_angstrom": [[3.93, 5.561, 0.0], [-7.861, 5.561, 0.0], [3.638, -0.139, 42.49]], "species": ["Ni", "Si", "Ni", "Ni", "Si", "Si", "Si", "Si", "Si", "Ni", "Si", "Ni", "Si", "Si", "Ni", "Si", "Si", "P", "P", "Ga", "P", "Ga", "Ga", "Ga", "Ga", "As", "As", "Ga", "As", "P", "P", "P", "Ga", "Ga", "Ga", "Ga", "Ga", "Ga", "As", "As", "As", "Ga", "P", "Ga", "P", "Ga", "P", "As", "Ga", "As", "Ga", "As", "Ga", "Ga", "P", "Ga", "P", "Ga", "P", "As", "Ga", "As", "Ga", "As", "Ga", "Ga", "P", "Ga", "P", "Ga", "P", "As", "Ga", "As", "Ga", "As", "Ga", "Ga", "P", "Ga", "P", "Ga", "P", "As", "As", "As", "Ga", "Ga", "Ga", "Ga", "Ga", "Ga", "P", "P", "P", "As", "Ga", "Ga", "As", "As", "Ga", "Ga", "Ga", "P", "P", "P", "Ga", "Si", "Si", "Ni", "Si", "Si", "Ni", "Ni", "Ga", "Si", "Si", "Si", "Si", "Si", "Ni", "Si", "Ni", "Ni", "Si", "Si", "Si", "Si", "Si", "Si", "Ni", "Ni", "Ni", "Si", "Si", "Si", "Si", "Si", "Si", "Ni", "Ni", "Ni", "Si", "Si", "Si", "Si", "Si", "Si", "Ni", "Ni", "Ni"], "cartesian_positions_angstrom": [[-3.34, 10.84, -17.657], [-2.533, 4.9, -17.596], [-1.984, 7.197, -17.54], [-0.64, 3.41, -17.54], [-0.09, 5.735, -17.522], [2.664, 6.695, -17.497], [-6.576, 7.519, -17.473], [-3.924, 8.568, -17.474], [-1.382, 9.554, -17.441], [-3.738, 4.327, -15.846], [3.19, 4.771, -15.793], [1.217, 6.249, -15.766], [-0.604, 7.8, -15.719], [-3.444, 6.625, -15.721], [-5.292, 8.103, -15.697], [0.698, 3.935, -15.698], [-1.952, 2.988, -15.567], [-1.855, 7.024, -13.919], [-5.792, 7.018, -13.796], [-0.049, 5.442, -13.825], [2.104, 7.062, -13.76], [-4.355, 5.145, -13.795], [-3.802, 11.269, -13.766], [-1.992, 8.28, -11.821], [-5.844, 8.274, -11.816], [-3.912, 9.761, -11.844], [0.038, 4.163, -11.787], [-1.962, 2.758, -11.738], [-3.938, 4.124, -11.685], [-1.975, 6.927, -9.863], [1.988, 6.932, -9.822], [-5.892, 6.972, -9.822], [-3.898, 11.151, -9.838], [0.009, 5.614, -9.827], [-3.952, 5.626, -9.766], [-1.966, 8.288, -7.879], [-1.951, 2.73, -7.856], [-5.891, 8.308, -7.852], [0.003, 4.177, -7.865], [-3.921, 9.732, -7.867], [-3.927, 4.153, -7.844], [-3.93, 5.606, -5.886], [-1.966, 6.95, -5.909], [0.006, 0.044, -5.893], [-5.893, 6.952, -5.898], [-0.0, 5.608, -5.892], [1.969, 6.947, -5.898], [-3.93, 4.171, -3.931], [-1.965, 8.293, -3.931], [-3.93, 9.732, -3.931], [-5.896, 8.293, -3.931], [0.0, 4.171, -3.931], [-1.965, 2.732, -3.931], [-3.93, 5.61, -1.965], [-1.965, 6.951, -1.965], [0.0, 0.049, -1.965], [-5.896, 6.951, -1.965], [0.0, 5.61, -1.965], [1.965, 6.951, -1.965], [-3.93, 4.171, 0.0], [-1.965, 8.293, 0.0], [-3.93, 9.732, 0.0], [-5.896, 8.293, 0.0], [0.0, 4.171, 0.0], [-1.965, 2.732, 0.0], [-3.93, 5.61, 1.965], [-1.965, 6.951, 1.965], [0.0, 0.049, 1.965], [-5.896, 6.951, 1.965], [0.0, 5.61, 1.965], [1.965, 6.951, 1.965], [-3.93, 4.171, 3.931], [-1.965, 8.293, 3.931], [-3.93, 9.732, 3.931], [-5.896, 8.293, 3.931], [0.0, 4.171, 3.931], [-1.965, 2.732, 3.931], [-3.932, 5.603, 5.896], [-1.966, 6.946, 5.891], [-0.007, 0.042, 5.893], [-5.9, 6.944, 5.895], [-0.001, 5.601, 5.9], [1.961, 6.951, 5.904], [-3.94, 9.724, 7.855], [-3.933, 4.169, 7.866], [-0.0, 4.161, 7.87], [-1.968, 8.298, 7.846], [-5.9, 8.284, 7.858], [-1.97, 2.732, 7.876], [-3.951, 11.165, 9.811], [-0.006, 5.597, 9.833], [-3.923, 5.592, 9.838], [-1.964, 6.942, 9.8], [-5.905, 6.923, 9.823], [1.954, 6.95, 9.854], [-3.936, 9.669, 11.742], [-1.944, 8.285, 11.748], [-5.972, 8.311, 11.743], [-3.921, 4.167, 11.819], [-0.023, 4.202, 11.832], [-1.947, 2.729, 11.836], [-4.034, 11.022, 13.705], [-3.878, 5.663, 13.729], [-1.896, 7.044, 13.759], [1.948, 6.877, 13.781], [-5.88, 6.994, 13.772], [0.005, 5.467, 13.951], [1.665, 2.916, 15.573], [-3.63, 9.453, 15.657], [-1.812, 8.116, 15.745], [-0.974, 1.97, 15.757], [-4.879, 4.662, 15.777], [-6.848, 6.136, 15.772], [-0.218, 4.073, 15.856], [-1.924, 5.692, 15.895], [-0.276, 8.372, 17.436], [3.553, 5.617, 17.507], [-5.463, 6.564, 17.527], [1.027, 4.78, 17.549], [-1.654, 3.7, 17.578], [-4.891, 8.868, 17.552], [-2.963, 7.479, 17.564], [1.683, 7.019, 17.676], [-3.569, 5.151, 17.669], [0.298, 6.53, 19.414], [-4.945, 4.652, 19.405], [1.614, 2.86, 19.379], [-0.891, 1.953, 19.442], [-2.208, 5.651, 19.427], [-3.535, 9.342, 19.399], [-1.608, 7.948, 19.439], [-6.852, 6.085, 19.38], [-0.299, 4.241, 19.475], [-2.975, 7.452, 21.261], [3.585, 5.617, 21.254], [-1.674, 3.758, 21.272], [-0.252, 8.429, 21.265], [-5.516, 6.554, 21.256], [1.079, 4.733, 21.268], [-4.886, 8.859, 21.256], [1.669, 7.024, 21.282], [-3.588, 5.166, 21.263], [1.618, 2.826, 23.116], [0.31, 6.541, 23.124], [-4.983, 4.664, 23.075], [-3.523, 9.306, 23.125], [-0.923, 1.988, 23.144], [-2.216, 5.646, 23.116], [-0.293, 4.253, 23.076], [-1.605, 7.931, 23.1], [-6.884, 6.084, 23.123]]}, "structure_relaxed_in_r2scan": {"lattice_angstrom": [[3.93, 5.561, 0.0], [-7.861, 5.561, 0.0], [3.64, -0.162, 42.466]], "species": ["Ni", "Si", "Ni", "Ni", "Si", "Si", "Si", "Si", "Si", "Ni", "Si", "Ni", "Si", "Si", "Ni", "Si", "Si", "P", "P", "Ga", "P", "Ga", "Ga", "Ga", "Ga", "As", "As", "Ga", "As", "P", "P", "P", "Ga", "Ga", "Ga", "Ga", "Ga", "Ga", "As", "As", "As", "Ga", "P", "Ga", "P", "Ga", "P", "As", "Ga", "As", "Ga", "As", "Ga", "Ga", "P", "Ga", "P", "Ga", "P", "As", "Ga", "As", "Ga", "As", "Ga", "Ga", "P", "Ga", "P", "Ga", "P", "As", "Ga", "As", "Ga", "As", "Ga", "Ga", "P", "Ga", "P", "Ga", "P", "As", "As", "As", "Ga", "Ga", "Ga", "Ga", "Ga", "Ga", "P", "P", "P", "As", "Ga", "Ga", "As", "As", "Ga", "Ga", "Ga", "P", "P", "P", "Ga", "Si", "Si", "Ni", "Si", "Si", "Ni", "Ni", "Ga", "Si", "Si", "Si", "Si", "Si", "Ni", "Si", "Ni", "Ni", "Si", "Si", "Si", "Si", "Si", "Si", "Ni", "Ni", "Ni", "Si", "Si", "Si", "Si", "Si", "Si", "Ni", "Ni", "Ni", "Si", "Si", "Si", "Si", "Si", "Si", "Ni", "Ni", "Ni"], "cartesian_positions_angstrom": [[-3.334, 10.863, -17.631], [-2.529, 4.929, -17.607], [-1.973, 7.218, -17.562], [-0.652, 3.433, -17.535], [-0.09, 5.742, -17.516], [2.662, 6.717, -17.491], [-6.599, 7.547, -17.498], [-3.904, 8.582, -17.462], [-1.382, 9.526, -17.474], [-3.753, 4.36, -15.862], [3.164, 4.765, -15.818], [1.222, 6.254, -15.76], [-0.573, 7.815, -15.752], [-3.404, 6.641, -15.738], [-5.3, 8.093, -15.696], [0.693, 3.944, -15.696], [-1.981, 2.971, -15.576], [-1.805, 7.036, -13.951], [-5.792, 7.018, -13.783], [-0.036, 5.418, -13.812], [2.08, 7.069, -13.746], [-4.362, 5.148, -13.808], [-3.824, 11.27, -13.789], [-1.991, 8.262, -11.824], [-5.849, 8.264, -11.798], [-3.912, 9.755, -11.841], [0.039, 4.147, -11.758], [-1.967, 2.748, -11.733], [-3.944, 4.118, -11.691], [-1.978, 6.926, -9.846], [1.987, 6.931, -9.809], [-5.892, 6.965, -9.807], [-3.902, 11.149, -9.844], [0.006, 5.614, -9.824], [-3.954, 5.617, -9.781], [-1.966, 8.284, -7.878], [-1.953, 2.723, -7.854], [-5.893, 8.299, -7.85], [0.003, 4.176, -7.86], [-3.922, 9.731, -7.866], [-3.925, 4.156, -7.847], [-3.931, 5.604, -5.892], [-1.966, 6.95, -5.902], [0.005, 0.042, -5.898], [-5.894, 6.952, -5.891], [-0.002, 5.608, -5.894], [1.969, 6.947, -5.89], [-3.93, 4.171, -3.931], [-1.965, 8.293, -3.931], [-3.93, 9.732, -3.931], [-5.896, 8.293, -3.931], [0.0, 4.171, -3.931], [-1.965, 2.732, -3.931], [-3.93, 5.61, -1.965], [-1.965, 6.951, -1.965], [0.0, 0.049, -1.965], [-5.896, 6.951, -1.965], [0.0, 5.61, -1.965], [1.965, 6.951, -1.965], [-3.93, 4.171, 0.0], [-1.965, 8.293, 0.0], [-3.93, 9.732, 0.0], [-5.896, 8.293, 0.0], [0.0, 4.171, 0.0], [-1.965, 2.732, 0.0], [-3.93, 5.61, 1.965], [-1.965, 6.951, 1.965], [0.0, 0.049, 1.965], [-5.896, 6.951, 1.965], [0.0, 5.61, 1.965], [1.965, 6.951, 1.965], [-3.93, 4.171, 3.931], [-1.965, 8.293, 3.931], [-3.93, 9.732, 3.931], [-5.896, 8.293, 3.931], [0.0, 4.171, 3.931], [-1.965, 2.732, 3.931], [-3.931, 5.604, 5.899], [-1.966, 6.949, 5.889], [-0.008, 0.046, 5.894], [-5.898, 6.946, 5.892], [-0.0, 5.602, 5.902], [1.961, 6.955, 5.903], [-3.938, 9.727, 7.852], [-3.932, 4.171, 7.865], [-0.0, 4.167, 7.87], [-1.968, 8.292, 7.848], [-5.902, 8.282, 7.858], [-1.97, 2.729, 7.88], [-3.954, 11.175, 9.806], [-0.007, 5.605, 9.836], [-3.919, 5.594, 9.843], [-1.962, 6.946, 9.797], [-5.903, 6.925, 9.815], [1.95, 6.958, 9.856], [-3.936, 9.665, 11.714], [-1.945, 8.292, 11.747], [-5.978, 8.31, 11.736], [-3.921, 4.178, 11.823], [-0.029, 4.203, 11.82], [-1.955, 2.725, 11.852], [-4.015, 11.015, 13.688], [-3.885, 5.668, 13.766], [-1.877, 7.037, 13.74], [1.964, 6.868, 13.803], [-5.875, 7.014, 13.756], [-0.017, 5.455, 13.94], [1.65, 2.898, 15.579], [-3.635, 9.444, 15.669], [-1.812, 8.103, 15.75], [-0.949, 1.971, 15.776], [-4.887, 4.661, 15.797], [-6.838, 6.131, 15.748], [-0.206, 4.09, 15.883], [-1.849, 5.716, 15.952], [-0.274, 8.421, 17.459], [3.558, 5.608, 17.491], [-5.471, 6.558, 17.529], [1.04, 4.76, 17.602], [-1.664, 3.689, 17.597], [-4.894, 8.861, 17.548], [-2.969, 7.487, 17.595], [1.681, 7.01, 17.657], [-3.564, 5.166, 17.678], [0.296, 6.528, 19.417], [-4.958, 4.665, 19.417], [1.6, 2.844, 19.384], [-0.9, 1.974, 19.443], [-2.2, 5.682, 19.437], [-3.525, 9.343, 19.399], [-1.597, 7.966, 19.438], [-6.873, 6.083, 19.372], [-0.312, 4.248, 19.501], [-2.974, 7.452, 21.259], [3.576, 5.617, 21.249], [-1.696, 3.748, 21.275], [-0.244, 8.445, 21.259], [-5.518, 6.563, 21.246], [1.094, 4.749, 21.261], [-4.887, 8.863, 21.245], [1.671, 7.023, 21.273], [-3.598, 5.182, 21.251], [1.607, 2.819, 23.103], [0.298, 6.528, 23.1], [-4.975, 4.663, 23.065], [-3.516, 9.313, 23.109], [-0.909, 1.998, 23.112], [-2.216, 5.658, 23.101], [-0.297, 4.256, 23.043], [-1.599, 7.944, 23.088], [-6.884, 6.081, 23.11]]}}], "notes_on_the_results": {"notes": ["the search could add or remove atoms at the chemical potentials given, as if from a reservoir, and the interface energy includes what that gained; had the two crystals been their only source, with pure elements left over or the alloy's proportions shifted, the same cells would give 1.21 J/m², or less if those elements reacted in turn"]}, "run_times": ["structure search with the learned potential PET-MAD, 5 runs (97 to 218 atoms): 427 to 1,163 s each on 16 vCPUs (AMD EPYC, Intel Xeon).", "r²SCAN relaxation in our DFT code, 4 runs (97 to 218 atoms): 227 to 437 s each on 16 vCPUs (AMD EPYC, Intel Xeon).", "r²SCAN single point in our DFT code (218 atoms): 621 s on 60 vCPUs (AMD EPYC).", "r²SCAN single point in our DFT code (217 atoms): 182 s on 60 vCPUs (AMD EPYC).", "r²SCAN single point in our DFT code, 2 runs (97 to 151 atoms): 68 to 718 s each on 16 vCPUs (AMD EPYC, Intel Xeon)."]}